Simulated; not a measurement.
{"formula": "NaSrTaS4", "space_group": "P2_1/m", "property": "effective masses", "method": {"name": "r²SCAN+rVV10 without spin–orbit coupling or phonons, as the bare bands' conductivity masses, averaged over each edge's carriers at 300 K", "program": "The DFT code and BoltzTraP2 26.3.1", "known_error": "In our tests against HSE06 with spin–orbit coupling, r²SCAN's mean masses were 8% off for the electrons of 12 semiconductors and 13% off for the holes of nine, which were mostly too light."}, "notes": ["A carrier's mass is the harmonic mean over directions.", "The distance to the next band is the least at one k-point, among the states within 0.1 eV of the edge.", "Coordinates of k are in the reciprocal axes of the conventional cell.", "The remaining notes are on the crystal's structure and ground state.", "The gap in r²SCAN+rVV10 is typically 20 to 30% too narrow, by our tests."], "values": {"electron_mass_mₑ": 1.1, "electron_masses_by_direction_mₑ": {"along b": 0.66, "at 15° from c": 0.94, "at 15° from the normal to the bc plane": 3.9}, "electron_density_of_states_mass_mₑ": 1.4, "effective_density_of_conduction_states_at_300_K_per_cm3": 4.3e+19, "conduction_bottom_at": "Γ", "distance_to_the_next_conduction_band_eV": 0.26, "hole_mass_mₑ": 1.6, "hole_masses_by_direction_mₑ": {"along b": 0.67, "at 9° from the normal to the bc plane": 3.6, "at 9° from c": 6.6}, "hole_density_of_states_mass_mₑ": 3.0, "effective_density_of_valence_states_at_300_K_per_cm3": 1.3e+20, "valence_top_at": "near k = (0.49, 0, −0.31)", "distance_to_the_next_valence_band_eV": 0.15}, "structure": {"cell": {"a": 6.746, "b": 6.8, "c": 8.117, "beta": 108.02}, "sites": [["Na", "2e", 0.2165, 0.25, 0.049], ["Sr", "2e", 0.256, 0.25, 0.5612], ["Ta", "2e", 0.7624, 0.25, 0.1876], ["S", "2e", 0.5677, 0.25, 0.3721], ["S", "2e", 0.5778, 0.25, 0.905], ["S", "4f", 0.0098, 0.0056, 0.7462]], "relaxed_in": "r²SCAN+rVV10", "starting_structure": "a calculated one from the Alexandria database"}, "ground_state": {"method": "r²SCAN+rVV10", "program": "dft", "energy_above_hull_meV_per_atom": 24, "magnetic_order": "none"}, "run_times": {"this_property": ["r²SCAN+rVV10 single point with band energies, 5 runs (14 atoms, 24 k-points): from 13 s (bands at 48 k-points) to 29 s (bands at 275 k-points) on 16 vCPUs (Intel Xeon), summing to 1.7 min.", "r²SCAN+rVV10 single point with band energies (14 atoms, 24 k-points, bands at 1 k-point): 13 s on 4 vCPUs (Intel Xeon).", "BoltzTraP2, band interpolation and Boltzmann transport (14 atoms, 7 bands, 546 irreducible k-points): 6 s on 4 vCPUs (AMD EPYC).", "Together these used 28 vCPU-minutes."]}}